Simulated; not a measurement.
{"formula": "Fr2AgInF6", "space_group": "Fm-3m", "property": "spin–orbit splittings at the band edges", "method": {"name": "r²SCAN with spin–orbit coupling", "program": "dft", "known_error": "In our tests on 11 semiconductors with no atom heavier than tellurium, r²SCAN's split-off energies were typically 5% under the measured ones (in Carrier and Wei, arXiv:cond-mat/0403409), while its gaps are usually too narrow, and its spin splittings have had only one test against measurement (Sakano et al., arXiv:1205.3005)."}, "notes": ["The bands, and so the gap, were made self-consistent with spin–orbit coupling, with no atom moved.", "The crystal has an inversion, which with time reversal keeps every level twofold, so no band's spins are split.", "The remaining notes are on the crystal's structure and ground state.", "Nearly all the compounds of Fr from which the hull is built are copies of like elements' compounds, so a missing competing phase is likelier than usual.", "r²SCAN puts Cu's and Ag's filled d levels too high, so such a compound's gap is typically 1 to 2 eV too narrow, and can close."], "structure": {"cell": {"a": 9.139}, "sites": [["Fr", "8c", 0.25, 0.25, 0.25], ["Ag", "4a", 0, 0, 0], ["In", "4b", 0.5, 0.5, 0.5], ["F", "24e", 0.2711, 0, 0]], "relaxed_in": "r²SCAN", "starting_structure": "a guess, made by putting other elements into another crystal's structure, with its cell estimated from like compounds, by learned potentials and a fit to DFT's volumes"}, "values": {"r²SCAN_gap_without_the_coupling_eV": 2.73, "r²SCAN_gap_with_the_coupling_eV": 2.68, "valence_top_at": "X", "conduction_bottom_at": "Γ", "valence_spin_splitting_meV": 0, "valence_spin_splitting_coefficient_α_eV_Å": 0, "conduction_spin_splitting_meV": 0, "conduction_spin_splitting_coefficient_α_eV_Å": 0}, "ground_state": {"method": "r²SCAN", "program": "dft", "energy_above_hull_meV_per_atom": 0, "magnetic_order": "none"}, "notes_on_the_results": {"notes": ["Without the coupling, neither edge is a threefold level that lies clear of the other bands, so no split-off energy is given."]}, "run_times": {"this_property": ["r²SCAN+SOC single point with band energies (10 atoms, 4×4×4 k-mesh, with a search for the band edges over many further k-points): 68 s on 16 vCPUs (Intel Xeon)."]}}